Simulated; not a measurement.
{"formula": "AgSCl", "space_group": "Cm", "property": "orbital make-up of the electronic states", "method": {"name": "r²SCAN+rVV10, with Löwdin's projections of the states", "program": "our DFT code", "known_error": "In our tests on 61 crystals, our DFT code and VASP agreed within 0.05 eV on a centre and 1 point on a share nine times in ten, but another choice of orbitals often changes a share by 10 to 60% of itself, and typically moves a centre by 0.1 eV, or by 0.3 for an early metal's d and 0.7 for a metal's p."}, "notes": ["Our DFT code projects the states on free atoms' orbitals, made orthogonal by Löwdin's method, and our own script averages over energy, so counts and shares are approximate.", "A shell's centre is the mean energy of the middle 80% of its filled states, over all its element's atoms, and its marks are the means around their 10% and 90% points. Its count includes its share of the bonds, so a formally empty shell has one too.", "Energies are from the valence-band top, and states are counted down to −12 eV, or −17 for S 3p and Cl 3p. A shell may have gaps between its marks, so its centre is a mean and needn't be a level. Weight in a distant band can pull a mark far out, and the centre too.", "The shares of the highest filled and the lowest empty state are means over any states that are degenerate with them. Those within 0.3 eV can differ, since a flatter band nearby can outweigh that state.", "The rest of the states lies in shells that aren't named, such as most elements' outer s, or in no orbital, as between the atoms. Most metals' empty p shells aren't projected on, so their neighbours' counts and shares take in part of that weight.", "The remaining notes are on the crystal's structure and ground state.", "r²SCAN+rVV10 puts Cu's and Ag's filled d levels too high, so such a compound's gap is typically 1 to 2 eV too narrow, and can close."], "values": {"filled_shells": {"Ag 4d": {"electrons_per_atom": 9.7, "centre_eV": -3.6, "lower_mark_eV": -5.1, "upper_mark_eV": -1.8}, "S 3p": {"electrons_per_atom": 4.2, "centre_eV": -3.9, "lower_mark_eV": null, "upper_mark_eV": -0.6}, "Cl 3p": {"electrons_per_atom": 5.6, "centre_eV": -2.77, "lower_mark_eV": -4.8, "upper_mark_eV": -1.0}}, "shares_within_0.3_eV_of_the_valence_band_top_percent": {"S 3p": 62, "Cl 3p": 20, "Ag 4d": 12, "the rest": 6}, "shares_within_0.3_eV_of_the_conduction_band_bottom_percent": {"S 3p": 65, "Ag 4d": 22, "Cl 3p": 10, "the rest": 4}, "shares_of_the_highest_filled_state_percent": {"S 3p": 75, "Cl 3p": 15, "Ag 4d": 6, "the rest": 4}, "shares_of_the_lowest_empty_state_percent": {"S 3p": 67, "Ag 4d": 22, "Cl 3p": 7, "the rest": 4}}, "structure": {"cell": {"a": 6.437, "b": 12.346, "c": 3.578, "beta": 106.98}, "sites": [["Ag", "4b", 0, 0.1351, 0], ["S", "4b", 0.262, 0.0795, 0.6391], ["Cl", "4b", 0.2193, 0.3383, 0.3537]], "relaxed_in": "r²SCAN+rVV10", "starting_structure": "a calculated one from the Alexandria database"}, "ground_state": {"method": "r²SCAN+rVV10", "program": "our DFT code", "energy_above_hull_meV_per_atom": 63, "magnetic_order": "none"}, "notes_on_the_results": {"notes": ["Part of S 3p lies far down, among the s bands, which pull its lower mark down to −7.7 eV, so that isn't given as a value."]}, "run_times": {"this_property": ["Our DFT code, r²SCAN+rVV10 single point with density of states (6 atoms, 9×9×9 k-mesh, 17×17×17 k-mesh for the density of states): 98 s on 16 vCPUs (Intel Xeon)."]}}